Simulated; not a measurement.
{"material": "amorphous SiO₂/largely crystalline HfO₂ with an oxide layer of 50% In and 50% Nd", "family": "dipole layers between amorphous silica and largely crystalline hafnia", "design": {"dopant": "Nd", "codopant": "In", "share": 50}, "added_cations_1e14_per_cm2": {"In": 3.63, "Nd": 3.63}, "method": "Learned potentials made this structure. NEP89 quenched the two films, and PET-MAD relaxed them, and then, with every mass set to 25 u, melted the middle of the stack at 5000 K, held it at 3200 K for 4.5 ps, cooled it to 1400 K in 9 ps and then to 100 K, and relaxed it. r²SCAN in our DFT code at 500 eV (PAW, Γ point, dipole correction) then relaxed it for up to 12 steps, towards 0.12 eV/Å. Atoms tagged 0 stayed where the potentials put them, and those tagged 2 moved as one body. The undoped stacks' and crystalline oxides' values were calculated beforehand in our DFT code, with the same PAW files. A threshold shift is the vacuum step of a blank, which is the same stack with a layer of HfO₂, less this stack's. The learned potential is poor for open 4f shells, so it melted La in place of Nd, and only the DFT relaxation tells the two apart. There Nd is trivalent, with its 4f electrons held in the core, so their levels are left out of the gap.", "check_against_measurements": "This method missed its check: for six elements, differences between mean shifts were 0.32 V off, where 0.25 was allowed and predicting no change gives 0.44. That supports a large change's direction, and not its size. The other quantities are unchecked. No measured shift was compared for In. No measured shift was compared for Nd.", "limits": "There is no silicon channel, gate metal or fixed charge, and the layer was put at the interface by hand. The potentials have no explicit long-range electrostatics. PET-MAD's energies favour large dipoles more than r²SCAN's do, so it probably exaggerates differences between layers. The slab's free faces can set its gap. The melt's height is fixed by an assumed volume for each oxide, which the added thickness mostly repeats.", "note": "This is one small glass. Its step scatters from glass to glass by 0.6 to 1.2 V, depending on the layer, so only the mean of many is a prediction. A state's shares are as our DFT code divides it among the atoms, and another division would give other shares.", "caution": "Some of these results are doubtful; see the notes after them.", "zero_of_the_shifts": "The blank only adds HfO₂ to HfO₂, which should shift nothing, yet its vacuum step lies 0.26 ± 0.05 V from that of the stack with no layer, for an unknown cause. So the zero of these shifts is unsure by about that much, and those from the blank were mostly more negative than the measured ones.", "threshold_shift_of_all_cells_V": {"mean": -0.443, "standard_error": 0.072, "cells": 127, "mean_from_the_stack_with_no_layer": -0.181}, "r2SCAN": {"vacuum_step_hafnia_less_silica_eV": -1.004, "slab_gap_eV": 3.704, "highest_filled_state_shares": {"O": 0.95, "Si": 0.01, "Hf": 0.02, "Nd": 0.02, "In": 0.0}, "lowest_empty_state_shares": {"O": 0.57, "Si": 0.03, "Hf": 0.07, "Nd": 0.07, "In": 0.27}, "threshold_shift_V": -0.64, "largest_force_left_eV_per_angstrom": 0.76, "dopants": {"In": {"effective_coordination_number": 4.8, "oxygen_bond_angstrom": 2.141, "share_of_its_oxygens_on_Si": 0.17, "share_of_its_oxygens_on_Hf": 0.72}, "Nd": {"effective_coordination_number": 5.56, "oxygen_bond_angstrom": 2.403, "share_of_its_oxygens_on_Si": 0.44, "share_of_its_oxygens_on_Hf": 0.56}}, "Si_O_Si_bridges": 44, "oxygens_on_one_Si": 8, "O_O_bonds": 0}, "structure_from_the_learned_potentials": {"cell_angstrom": [10.5, 10.5, 29.0], "elements": "O Si Si O O Si Si O O Si O O Si O O O O O Si O O O O O O O O O Si O O Si O O O Si Si O O O Si O O O Si O O Si O O Si Si Si O Si O O O O Si O O Si Si Si O Si Si O O O O O O Hf O Hf Hf O O O O Hf Hf O Hf O O O O O O Hf Hf O O Hf Hf O O Hf O O Hf Hf O O O O Hf Hf O O Hf O O Hf O O O O O Hf O O Hf O Hf O Hf O O O O Hf O O O Hf O O O O Hf O O O O Nd O O O In Nd Nd In O In O O Nd O In O", "tags": "01110100000101101000111101010101000000001111011110100011100101011101100111221122212122111222121122112212222111121121112212121211122222121122112111111111111111111111", "positions_angstrom": [[0.079, 10.281, 7.576], [9.786, 2.156, 14.034], [7.893, 5.181, 10.753], [1.492, 3.48, 9.683], [1.404, 2.57, 7.373], [6.705, 3.459, 8.938], [5.028, 10.358, 6.941], [2.867, 2.865, 5.262], [10.083, 4.404, 7.596], [9.795, 4.608, 5.985], [2.537, 8.238, 8.345], [7.984, 3.77, 9.952], [1.362, 2.436, 5.751], [7.637, 8.426, 11.594], [10.434, 9.989, 12.147], [9.0, 10.304, 5.417], [8.498, 6.52, 10.023], [5.268, 10.115, 8.52], [1.043, 3.939, 8.172], [8.203, 4.44, 5.633], [0.815, 8.872, 10.086], [8.519, 5.077, 12.226], [1.307, 1.532, 11.338], [1.114, 7.576, 12.387], [4.459, 1.349, 6.637], [2.577, 9.712, 12.124], [0.972, 0.906, 5.361], [6.211, 7.587, 9.517], [0.024, 10.211, 5.939], [3.226, 3.024, 11.804], [4.045, 9.175, 6.408], [5.017, 0.819, 9.789], [6.815, 3.069, 7.417], [0.403, 8.743, 5.418], [2.076, 5.134, 7.778], [9.358, 0.05, 8.629], [3.682, 5.298, 7.999], [0.218, 3.483, 5.224], [10.279, 6.094, 5.535], [7.656, 1.917, 5.298], [5.609, 6.091, 9.744], [3.184, 5.845, 12.238], [0.663, 5.057, 12.322], [3.435, 1.407, 9.727], [0.621, 7.326, 6.158], [4.046, 5.674, 9.567], [5.469, 0.303, 11.242], [7.744, 8.02, 10.02], [8.549, 9.152, 9.158], [2.228, 7.192, 5.947], [1.704, 6.182, 11.733], [4.264, 2.882, 6.108], [7.805, 0.562, 6.162], [8.265, 0.832, 7.708], [10.308, 0.94, 11.421], [5.858, 2.246, 9.564], [6.263, 5.029, 8.709], [6.435, 10.212, 6.158], [4.238, 3.925, 7.366], [9.826, 5.074, 13.219], [4.31, 6.599, 7.246], [1.424, 6.408, 10.103], [3.308, 7.849, 6.956], [2.434, 2.432, 10.53], [1.197, 7.669, 9.055], [9.692, 0.924, 9.931], [7.058, 3.302, 5.846], [1.208, 9.037, 11.685], [6.292, 5.532, 11.152], [5.545, 3.432, 5.229], [0.199, 7.421, 7.742], [9.376, 1.816, 12.418], [4.571, 7.811, 16.238], [4.795, 2.344, 17.688], [4.205, 3.754, 22.25], [0.323, 3.756, 23.725], [5.188, 9.036, 19.618], [3.152, 3.595, 18.136], [5.62, 5.508, 21.767], [3.091, 5.503, 21.962], [2.765, 0.252, 23.773], [4.696, 4.562, 15.174], [6.869, 2.002, 23.35], [0.443, 5.672, 19.604], [8.342, 5.504, 21.962], [6.87, 9.002, 23.351], [0.788, 1.665, 14.396], [7.39, 3.459, 16.525], [4.589, 5.588, 17.792], [8.014, 7.252, 23.774], [5.574, 3.756, 23.722], [5.618, 2.006, 21.765], [0.332, 1.895, 19.568], [1.62, 9.001, 23.352], [7.463, 6.744, 16.595], [9.878, 3.769, 19.99], [1.62, 5.502, 23.353], [4.206, 7.254, 22.252], [10.291, 10.238, 16.02], [9.711, 5.528, 17.977], [1.619, 2.003, 23.35], [0.324, 0.256, 23.724], [1.199, 0.319, 18.434], [9.457, 3.753, 22.25], [9.456, 7.255, 22.251], [0.323, 7.258, 23.727], [0.369, 2.007, 21.767], [9.937, 2.198, 17.685], [6.145, 10.294, 18.291], [7.758, 7.397, 13.336], [5.522, 5.637, 19.642], [3.092, 9.002, 21.962], [1.417, 7.521, 19.217], [5.668, 6.256, 15.908], [8.015, 0.252, 23.773], [2.113, 2.725, 19.507], [8.239, 6.982, 18.433], [4.698, 3.738, 19.969], [2.764, 7.25, 23.775], [3.091, 2.005, 21.961], [9.528, 7.134, 20.129], [8.341, 9.004, 21.962], [1.28, 1.007, 16.518], [2.766, 3.752, 23.776], [4.217, 7.179, 20.119], [9.455, 0.254, 22.249], [9.661, 0.297, 20.152], [5.635, 1.862, 19.469], [4.499, 0.351, 20.211], [4.205, 0.254, 22.25], [5.573, 0.258, 23.723], [0.371, 5.508, 21.768], [8.342, 2.005, 21.96], [5.573, 7.257, 23.726], [2.957, 7.146, 17.871], [0.37, 9.007, 21.766], [2.133, 5.293, 18.568], [2.92, 0.203, 15.652], [6.87, 5.502, 23.352], [5.62, 9.006, 21.768], [6.578, 7.538, 19.368], [7.505, 2.16, 19.006], [8.015, 3.752, 23.775], [8.513, 3.694, 18.092], [7.326, 5.079, 19.059], [9.496, 6.46, 14.011], [9.754, 3.786, 14.16], [2.178, 2.811, 16.668], [2.975, 1.024, 13.363], [9.191, 8.683, 17.89], [3.678, 9.016, 18.311], [5.145, 2.385, 13.655], [5.654, 2.684, 15.712], [6.952, 0.442, 13.215], [10.3, 8.008, 15.793], [0.208, 9.136, 19.475], [8.516, 1.485, 14.752], [4.311, 4.349, 13.106], [6.16, 6.538, 13.974], [7.876, 9.001, 14.335], [8.221, 0.418, 16.989], [6.029, 0.512, 15.5], [4.621, 9.902, 16.604], [1.767, 7.339, 16.386]]}, "structure_after_r2SCAN": {"cell_angstrom": [10.5, 10.5, 29.0], "elements": "O Si Si O O Si Si O O Si O O Si O O O O O Si O O O O O O O O O Si O O Si O O O Si Si O O O Si O O O Si O O Si O O Si Si Si O Si O O O O Si O O Si Si Si O Si Si O O O O O O Hf O Hf Hf O O O O Hf Hf O Hf O O O O O O Hf Hf O O Hf Hf O O Hf O O Hf Hf O O O O Hf Hf O O Hf O O Hf O O O O O Hf O O Hf O Hf O Hf O O O O Hf O O O Hf O O O O Hf O O O O Nd O O O In Nd Nd In O In O O Nd O In O", "tags": "01110100000101101000111101010101000000001111011110100011100101011101100111221122212122111222121122112212222111121121112212121211122222121122112111111111111111111111", "positions_angstrom": [[0.079, 10.281, 7.576], [9.891, 2.355, 13.887], [7.873, 5.144, 10.774], [1.411, 3.539, 9.682], [1.404, 2.57, 7.373], [6.69, 3.468, 8.927], [5.028, 10.358, 6.941], [2.867, 2.865, 5.262], [10.083, 4.404, 7.596], [9.795, 4.608, 5.985], [2.537, 8.238, 8.345], [7.962, 3.755, 9.926], [1.362, 2.436, 5.751], [7.63, 8.413, 11.645], [10.447, 10.102, 12.093], [9.0, 10.304, 5.417], [8.478, 6.5, 10.08], [5.268, 10.115, 8.52], [1.043, 3.939, 8.172], [8.203, 4.44, 5.633], [0.742, 8.933, 10.013], [8.485, 4.877, 12.214], [1.396, 1.57, 11.242], [1.058, 7.682, 12.344], [4.459, 1.349, 6.637], [2.61, 9.726, 11.896], [0.972, 0.906, 5.361], [6.232, 7.589, 9.53], [0.024, 10.211, 5.939], [3.323, 3.145, 11.576], [4.045, 9.175, 6.408], [4.948, 0.848, 9.739], [6.815, 3.069, 7.417], [0.403, 8.743, 5.418], [2.076, 5.134, 7.778], [9.358, 0.05, 8.629], [3.682, 5.298, 7.999], [0.218, 3.483, 5.224], [10.279, 6.094, 5.535], [7.656, 1.917, 5.298], [5.615, 6.099, 9.701], [3.174, 6.013, 12.116], [0.635, 5.162, 12.233], [3.393, 1.464, 9.557], [0.621, 7.326, 6.158], [4.053, 5.673, 9.552], [5.242, 0.4, 11.266], [7.756, 8.016, 10.08], [8.538, 9.168, 9.204], [2.228, 7.192, 5.947], [1.679, 6.294, 11.689], [4.264, 2.882, 6.108], [7.805, 0.562, 6.162], [8.265, 0.832, 7.708], [10.375, 1.048, 11.36], [5.848, 2.242, 9.544], [6.269, 5.044, 8.661], [6.435, 10.212, 6.158], [4.238, 3.925, 7.366], [9.8, 5.182, 13.12], [4.31, 6.599, 7.246], [1.387, 6.47, 10.065], [3.308, 7.849, 6.956], [2.448, 2.512, 10.397], [1.175, 7.713, 9.035], [9.716, 0.98, 9.886], [7.058, 3.302, 5.846], [1.183, 9.113, 11.596], [6.235, 5.448, 11.103], [5.545, 3.432, 5.229], [0.199, 7.421, 7.742], [9.438, 2.007, 12.277], [4.776, 7.777, 15.932], [4.597, 2.461, 17.166], [4.051, 3.905, 21.584], [0.169, 3.908, 23.058], [5.085, 9.193, 18.989], [3.03, 3.86, 17.644], [5.466, 5.66, 21.101], [2.936, 5.655, 21.296], [2.61, 0.404, 23.106], [4.458, 4.57, 14.805], [6.714, 2.154, 22.684], [0.374, 5.78, 18.919], [8.188, 5.655, 21.296], [6.715, 9.153, 22.684], [0.899, 1.804, 14.051], [6.996, 4.254, 15.929], [4.476, 5.606, 17.296], [7.86, 7.403, 23.108], [5.42, 3.908, 23.056], [5.463, 2.158, 21.098], [0.204, 2.152, 18.939], [1.466, 9.152, 22.686], [7.561, 7.052, 15.8], [9.584, 3.97, 19.324], [1.465, 5.654, 22.686], [4.052, 7.405, 21.585], [10.439, 10.361, 15.598], [9.638, 5.71, 17.275], [1.465, 2.154, 22.684], [0.169, 0.408, 23.057], [1.272, 0.629, 18.007], [9.302, 3.905, 21.584], [9.301, 7.406, 21.584], [0.168, 7.409, 23.06], [0.214, 2.158, 21.1], [9.775, 2.398, 17.11], [6.162, 10.432, 17.79], [7.626, 7.612, 13.53], [5.476, 5.796, 19.052], [2.938, 9.154, 21.296], [1.328, 7.685, 18.555], [5.738, 6.031, 15.549], [7.86, 0.403, 23.107], [1.778, 3.403, 19.105], [8.185, 7.173, 17.78], [4.581, 3.879, 19.368], [2.61, 7.402, 23.108], [2.937, 2.156, 21.295], [9.432, 7.224, 19.46], [8.187, 9.155, 21.296], [1.493, 1.061, 15.991], [2.611, 3.904, 23.11], [4.116, 7.324, 19.448], [9.301, 0.406, 21.583], [9.503, 0.482, 19.449], [5.529, 1.987, 18.845], [4.343, 0.502, 19.553], [4.05, 0.405, 21.583], [5.418, 0.409, 23.057], [0.216, 5.659, 21.102], [8.187, 2.156, 21.294], [5.418, 7.408, 23.059], [2.975, 7.328, 17.23], [0.215, 9.158, 21.1], [1.949, 5.555, 17.659], [3.155, 0.358, 15.095], [6.716, 5.654, 22.686], [5.466, 9.158, 21.101], [6.477, 7.682, 18.666], [7.309, 2.384, 18.086], [7.861, 3.904, 23.108], [8.415, 3.929, 17.373], [7.263, 5.296, 18.395], [9.436, 6.634, 13.759], [9.865, 3.97, 14.174], [2.034, 2.922, 16.295], [3.321, 1.063, 12.888], [9.189, 8.858, 17.338], [3.589, 9.251, 17.674], [5.438, 2.566, 13.212], [5.581, 2.817, 15.311], [7.091, 0.754, 12.973], [10.389, 8.174, 15.362], [0.23, 9.365, 18.873], [8.57, 1.753, 14.59], [4.475, 4.576, 12.749], [6.018, 6.445, 13.621], [7.776, 9.374, 14.249], [8.289, 0.482, 16.58], [6.091, 0.737, 15.112], [4.782, 9.876, 16.005], [1.948, 7.704, 15.674]]}, "notes_on_the_results": {"known_limit": "Where our DFT code holds a lanthanide's 4f shell in the core, it uses pslibrary's PAW files with an added f projector. That projector was set by agreement with VASP, so a repeat in VASP isn't wholly independent. "}, "run_times": ["melt and quench of 2 cells with the learned potential PET-MAD, 64 runs (164 atoms): 2,757 to 4,960 s each on 4 vCPUs (AMD EPYC, Intel Xeon).", "r²SCAN relaxation in our DFT code, 127 runs (164 atoms): 118 to 1,465 s each on 16 vCPUs (AMD EPYC, Intel Xeon).", "HSE06 single point in our DFT code, 4 runs (164 atoms): 840 to 1,235 s each on 16 vCPUs (Intel Xeon)."]}